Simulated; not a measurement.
{"formula": "Co2Si", "space_group": "Pnma", "property": "dilute substitutional solute", "of": {"solute": "Sb"}, "method": {"name": "r²SCAN supercell, relaxed in a fixed cell and corrected for its strain", "program": "dft", "known_error": "In pure non-magnetic metals, plain r²SCAN missed 22 measured heats of solution by 0.13 eV on average and up to 0.5, 32 changes of volume by 0.6 Å³ and up to 3.8, with transition metals' the worst, and 18 bindings with a vacancy by 0.07 eV and up to 0.2, and all three heats at saturation were 0.3 to 0.7 eV too high; no compound was checked; no magnet was checked in this functional."}, "notes": ["One atom of Sb took the place of one of Si or Co in a ferromagnetic supercell of 72 atoms that repeats every 9.3 Å, and the atoms were relaxed in the fixed cell. Each of three unlike sites was calculated.", "No site between the atoms was calculated. Each relaxation kept its starting symmetry, so a lower form with less would have been missed. Zero-point motion and the entropy of vibrations are left out.", "An element's sites are numbered in the order in which the structure lists them.", "The remaining notes are on the crystal's structure and ground state.", "r²SCAN puts the magnetic metals Cr, Fe and Co too low in energy beside many of their compounds, so one that has been made can seem unstable, most of all where that element is among its competing phases.", "r²SCAN can give a metal moments that are too large, or that the real one lacks, and can choose the wrong order."], "caution": "Some of these results are doubtful; see the notes after them.", "structure": {"cell": {"a": 4.853, "b": 3.705, "c": 6.966}, "sites": [["Co", "4c", 0.0353, 0.25, 0.2211], ["Co", "4c", 0.1726, 0.25, 0.5633], ["Si", "4c", 0.201, 0.25, 0.8961]], "relaxed_in": "r²SCAN", "starting_structure": "a measured one from the Crystallography Open Database"}, "values": {"replaces": "Si", "heat_of_solution_from_its_element_eV": 1.4, "chemical_potential_of_the_replaced_atom_for_that_heat_from_its_element_eV": -0.96, "heat_of_solution_at_saturation_eV": 1.59, "change_of_volume_Å3_per_solute_atom": 9.4}, "ground_state": {"method": "r²SCAN", "program": "dft", "energy_above_hull_meV_per_atom": 4, "magnetic_order": "ferromagnetic"}, "notes_on_the_results": {"notes": ["Its heat of solution on Si is 1.40 eV, counted from rhombohedral Sb (space group R-3m). That is for the growth of the host that favours the solute most, with a chemical potential, counted from the element at 0 K, of −0.96 eV for Si, in equilibrium with solid Co₃Si (structure by analogy). It would be 2.96 eV on Co1 and 3.42 eV on Co2, in the growth that favours each. At saturation the heat on Si is 1.59 eV, with chemical potentials, counted from the elements at 0 K, of −0.19 eV for Sb and −0.96 eV for Si, in equilibrium with solid Co₃Si (structure by analogy) and solid CoSb₃ from the Materials Project. That heat depends on how stable solid Co₃Si really is, for which only a predicted structure was used. The higher that is, the less dissolves.", "Relaxing moves the nearest atoms: 10 Co by 0.09 Å outwards on average. By the cell's stress and the host's bulk modulus, each atom of Sb would swell the crystal by 9.4 Å³, or 90% of a mean atom's volume. For the fixed cell's strain, 0.06 eV has been taken off its energy there. For so large a misfit, larger cells changed the heats by up to 0.2 eV in our tests. The Sb has next to no moment. It changes the crystal's net moment by −0.51 μB.", "The remaining notes are on the crystal's structure and ground state.", "Learned potentials relaxed some other structures of this formula and put them higher, and DFT didn't calculate them, so one may still be lower."]}, "run_times": {"this_property": ["Choice of a supercell: 2 s on 16 vCPUs (AMD EPYC).", "r²SCAN single point, 3 runs (12 atoms, 1,152 k-points, spin-polarised): 69 s to 2.6 min each on 16 vCPUs (AMD EPYC), summing to 5.5 min.", "r²SCAN single point, 3 runs (72 atoms, 192 k-points, spin-polarised): 10 to 11 min each on 32 vCPUs (AMD EPYC), summing to 31 min.", "r²SCAN relaxation in a fixed cell, 6 runs (72 atoms, 24 k-points, spin-polarised): from 4.3 min (4 steps) to 4.8 min (5 steps) on 16 vCPUs (AMD EPYC), summing to 28 min.", "Together these used 25 vCPU-hours.", "Its runs, timed or not, include those on the perfect crystal, but not any shared ones behind its elements' energies and its competing phases."]}}